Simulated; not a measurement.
{"material": "amorphous SiO₂/largely crystalline HfO₂ with an oxide layer of V", "family": "dipole layers between amorphous silica and largely crystalline hafnia", "design": {"dopant": "V", "codopant": null, "share": 50}, "added_cations_1e14_per_cm2": {"V": 7.26}, "method": "Learned potentials made this structure. NEP89 quenched the two films, and PET-MAD relaxed them, and then, with every mass set to 25 u, melted the middle of the stack at 5000 K, held it at 3200 K for 4.5 ps, cooled it to 1400 K in 9 ps and then to 100 K, and relaxed it. r²SCAN at 500 eV (PAW, Γ point, dipole correction) then relaxed it for up to 12 steps, towards 0.12 eV/Å. Atoms tagged 0 stayed where the potentials put them, and those tagged 2 moved as one body. The undoped stacks' and crystalline oxides' values were calculated beforehand in the DFT code, with the same PAW files. A threshold shift is the vacuum step of a blank, which is the same stack with a layer of HfO₂, less this stack's.", "check_against_measurements": "This method missed its check: for six elements, differences between mean shifts were 0.32 V off, where 0.25 was allowed and predicting no change gives 0.44. That supports a large change's direction, and not its size. The other quantities are unchecked. No measured shift was compared for V.", "limits": "There is no silicon channel, gate metal or fixed charge, and the layer was put at the interface by hand. The potentials have no explicit long-range electrostatics. PET-MAD's energies favour large dipoles more than r²SCAN's do, so it probably exaggerates differences between layers. The slab's free faces can set its gap. The melt's height is fixed by an assumed volume for each oxide, which the added thickness mostly repeats.", "note": "This is one small glass. Its step scatters from glass to glass by 0.6 to 1.2 V, depending on the layer, so only the mean of many is a prediction. A state's shares are as the DFT code divides it among the atoms, and another division would give other shares.", "zero_of_the_shifts": "The blank only adds HfO₂ to HfO₂, which should shift nothing, yet its vacuum step lies 0.26 ± 0.05 V from that of the stack with no layer, for an unknown cause. So the zero of these shifts is unsure by about that much, and those from the blank were mostly more negative than the measured ones.", "threshold_shift_of_all_cells_V": {"mean": -0.254, "standard_error": 0.067, "cells": 125, "mean_from_the_stack_with_no_layer": 0.003}, "r2SCAN": {"vacuum_step_hafnia_less_silica_eV": -1.081, "slab_gap_eV": 2.252, "highest_filled_state_shares": {"O": 0.94, "Si": 0.0, "Hf": 0.04, "V": 0.02}, "lowest_empty_state_shares": {"O": 0.26, "Si": 0.01, "Hf": 0.0, "V": 0.73}, "threshold_shift_V": -0.563, "largest_force_left_eV_per_angstrom": 0.059, "dopants": {"V": {"effective_coordination_number": 3.6, "oxygen_bond_angstrom": 1.698, "share_of_its_oxygens_on_Si": 0.27, "share_of_its_oxygens_on_Hf": 0.31}}, "Si_O_Si_bridges": 44, "oxygens_on_one_Si": 8, "O_O_bonds": 0}, "structure_from_the_learned_potentials": {"cell_angstrom": [10.5, 10.5, 30.0], "elements": "O Si Si O O Si Si O O Si O O Si O O O O O Si O O O O O O O O O Si O O Si O O O Si Si O O O Si O O O Si O O Si O O Si Si Si O Si O O O O Si O O Si Si Si O Si Si O O O O O O Hf O Hf Hf O O O O Hf Hf O Hf O O O O O O Hf Hf O O Hf Hf O O Hf O O Hf Hf O O O O Hf Hf O O Hf O O Hf O O O O O Hf O O Hf O Hf O Hf O O O O Hf O O O Hf O O O O Hf O O O O O O V O O O O O V O V O O O V V O O O O V O V V", "tags": "0111010000010110100011110101010100000000111101111010001110010101110110011122112221212211122212112211221222211112112111221212121112222212112211211111111111111111111111111111", "positions_angstrom": [[0.079, 10.281, 7.67], [7.511, 2.815, 11.615], [7.872, 5.56, 10.563], [1.242, 3.626, 9.808], [1.404, 2.57, 7.466], [6.692, 3.37, 9.059], [5.028, 10.358, 7.034], [2.867, 2.865, 5.356], [10.083, 4.404, 7.69], [9.795, 4.608, 6.078], [2.537, 8.238, 8.438], [7.677, 2.519, 10.011], [1.362, 2.436, 5.845], [5.248, 5.778, 14.457], [4.345, 0.606, 10.811], [9.0, 10.304, 5.511], [7.254, 7.061, 10.516], [5.268, 10.115, 8.613], [1.043, 3.939, 8.266], [8.203, 4.44, 5.727], [8.482, 9.226, 9.204], [7.545, 4.466, 11.75], [0.85, 2.228, 11.891], [0.428, 8.86, 10.126], [4.459, 1.349, 6.731], [0.101, 10.38, 12.286], [0.972, 0.906, 5.454], [4.127, 8.362, 10.456], [0.024, 10.211, 6.032], [9.519, 5.79, 10.678], [4.045, 9.175, 6.501], [4.725, 2.19, 10.998], [6.815, 3.069, 7.51], [0.403, 8.743, 5.511], [2.076, 5.134, 7.871], [9.358, 0.05, 8.722], [3.682, 5.298, 8.093], [0.218, 3.483, 5.318], [10.279, 6.094, 5.628], [7.656, 1.917, 5.391], [3.472, 6.856, 10.608], [0.551, 7.659, 12.484], [7.781, 3.613, 14.549], [3.354, 2.958, 11.441], [0.621, 7.326, 6.251], [4.04, 5.652, 9.65], [5.994, 2.334, 12.039], [4.982, 9.743, 10.176], [6.429, 9.51, 10.854], [2.228, 7.192, 6.041], [10.385, 8.901, 11.689], [4.264, 2.882, 6.202], [7.805, 0.562, 6.256], [8.265, 0.832, 7.801], [10.103, 1.264, 11.575], [5.221, 2.94, 9.635], [7.185, 4.916, 9.234], [6.435, 10.212, 6.252], [4.238, 3.925, 7.459], [1.7, 6.765, 16.054], [4.31, 6.599, 7.339], [8.552, 7.39, 17.259], [3.308, 7.849, 7.049], [1.792, 3.382, 11.312], [1.15, 7.803, 9.135], [9.882, 0.919, 9.989], [7.058, 3.302, 5.939], [7.732, 8.622, 10.523], [1.837, 6.794, 10.263], [5.545, 3.432, 5.322], [0.199, 7.421, 7.836], [8.772, 1.979, 12.186], [10.045, 7.24, 20.94], [2.246, 8.66, 19.793], [4.241, 3.781, 23.157], [0.359, 3.784, 24.631], [5.934, 8.974, 20.56], [3.548, 7.265, 19.029], [5.657, 5.536, 22.674], [3.127, 5.531, 22.869], [2.801, 0.28, 24.679], [1.86, 3.625, 20.935], [6.905, 2.03, 24.257], [0.62, 5.333, 20.633], [8.378, 5.531, 22.869], [6.906, 9.029, 24.257], [6.886, 4.2, 16.974], [1.494, 4.782, 12.083], [7.145, 7.272, 20.877], [8.05, 7.279, 24.681], [5.61, 3.784, 24.629], [5.654, 2.034, 22.671], [3.301, 3.94, 19.387], [1.656, 9.028, 24.258], [6.973, 0.283, 20.76], [10.323, 5.761, 18.729], [1.656, 5.53, 24.259], [4.242, 7.281, 23.158], [0.936, 2.423, 16.338], [7.669, 5.511, 19.176], [1.656, 2.03, 24.257], [0.36, 0.284, 24.63], [4.745, 5.506, 18.99], [9.493, 3.781, 23.157], [9.492, 7.282, 23.157], [0.359, 7.285, 24.633], [0.405, 2.035, 22.673], [6.948, 3.592, 20.501], [9.692, 0.342, 21.023], [8.567, 7.342, 19.339], [6.066, 5.497, 20.554], [3.128, 9.03, 22.869], [9.754, 3.88, 21.023], [7.908, 3.482, 18.646], [8.051, 0.28, 24.68], [9.383, 2.078, 19.139], [8.36, 0.243, 19.194], [9.792, 5.49, 13.322], [2.8, 7.278, 24.682], [3.127, 2.033, 22.868], [2.582, 7.34, 17.254], [8.377, 9.031, 22.869], [3.262, 0.047, 19.314], [2.802, 3.78, 24.682], [2.256, 0.377, 17.595], [9.491, 0.282, 23.156], [4.459, 0.155, 21.03], [5.735, 1.931, 20.495], [6.836, 1.767, 18.72], [4.241, 0.282, 23.156], [5.609, 0.285, 24.63], [0.407, 5.535, 22.674], [8.378, 2.032, 22.867], [5.609, 7.284, 24.632], [0.532, 9.245, 20.589], [0.406, 9.034, 22.673], [4.636, 9.049, 18.91], [9.804, 9.113, 19.094], [6.906, 5.53, 24.258], [5.656, 9.034, 22.674], [4.567, 7.291, 20.957], [4.535, 3.846, 21.017], [8.052, 3.78, 24.681], [0.381, 2.187, 20.519], [8.668, 0.218, 17.144], [7.829, 6.137, 15.106], [1.629, 0.561, 20.385], [5.318, 3.272, 15.161], [8.786, 8.702, 11.733], [3.197, 1.529, 15.256], [9.204, 10.436, 15.567], [3.771, 6.386, 12.138], [8.599, 1.041, 14.635], [3.555, 3.695, 17.151], [2.329, 5.809, 19.722], [7.309, 8.934, 19.043], [6.797, 4.555, 15.329], [1.19, 3.436, 18.707], [8.926, 7.313, 15.674], [4.043, 1.982, 19.257], [3.115, 4.277, 14.25], [1.343, 5.186, 16.36], [1.683, 1.026, 16.118], [3.73, 5.826, 13.822], [9.393, 3.913, 17.146], [0.228, 7.336, 15.671], [8.537, 8.832, 14.969], [0.53, 10.426, 15.411], [3.73, 3.174, 15.578], [2.656, 6.864, 14.708], [0.348, 4.488, 17.616], [0.135, 5.941, 12.084]]}, "structure_after_r2SCAN": {"cell_angstrom": [10.5, 10.5, 30.0], "elements": "O Si Si O O Si Si O O Si O O Si O O O O O Si O O O O O O O O O Si O O Si O O O Si Si O O O Si O O O Si O O Si O O Si Si Si O Si O O O O Si O O Si Si Si O Si Si O O O O O O Hf O Hf Hf O O O O Hf Hf O Hf O O O O O O Hf Hf O O Hf Hf O O Hf O O Hf Hf O O O O Hf Hf O O Hf O O Hf O O O O O Hf O O Hf O Hf O Hf O O O O Hf O O O Hf O O O O Hf O O O O O O V O O O O O V O V O O O V V O O O O V O V V", "tags": "0111010000010110100011110101010100000000111101111010001110010101110110011122112221212211122212112211221222211112112111221212121112222212112211211111111111111111111111111111", "positions_angstrom": [[0.079, 10.281, 7.67], [7.513, 2.785, 11.624], [7.886, 5.53, 10.563], [1.227, 3.612, 9.806], [1.404, 2.57, 7.466], [6.7, 3.339, 9.064], [5.028, 10.358, 7.034], [2.867, 2.865, 5.356], [10.083, 4.404, 7.69], [9.795, 4.608, 6.078], [2.537, 8.238, 8.438], [7.681, 2.486, 10.019], [1.362, 2.436, 5.845], [5.243, 5.805, 14.472], [4.353, 0.578, 10.821], [9.0, 10.304, 5.511], [7.28, 7.034, 10.489], [5.268, 10.115, 8.613], [1.043, 3.939, 8.266], [8.203, 4.44, 5.727], [8.492, 9.215, 9.192], [7.554, 4.436, 11.746], [0.858, 2.195, 11.882], [0.436, 8.845, 10.13], [4.459, 1.349, 6.731], [0.096, 10.35, 12.294], [0.972, 0.906, 5.454], [4.13, 8.342, 10.449], [0.024, 10.211, 6.032], [9.532, 5.757, 10.692], [4.045, 9.175, 6.501], [4.727, 2.163, 10.995], [6.815, 3.069, 7.51], [0.403, 8.743, 5.511], [2.076, 5.134, 7.871], [9.358, 0.05, 8.722], [3.682, 5.298, 8.093], [0.218, 3.483, 5.318], [10.279, 6.094, 5.628], [7.656, 1.917, 5.391], [3.469, 6.84, 10.616], [0.535, 7.624, 12.484], [7.736, 3.674, 14.544], [3.353, 2.936, 11.417], [0.621, 7.326, 6.251], [4.042, 5.641, 9.653], [5.993, 2.314, 12.037], [4.987, 9.722, 10.172], [6.437, 9.478, 10.836], [2.228, 7.192, 6.041], [10.386, 8.873, 11.689], [4.264, 2.882, 6.202], [7.805, 0.562, 6.256], [8.265, 0.832, 7.801], [10.106, 1.234, 11.583], [5.228, 2.898, 9.625], [7.203, 4.881, 9.238], [6.435, 10.212, 6.252], [4.238, 3.925, 7.459], [1.664, 6.829, 16.097], [4.31, 6.599, 7.339], [8.556, 7.469, 17.32], [3.308, 7.849, 7.049], [1.791, 3.356, 11.302], [1.155, 7.792, 9.135], [9.883, 0.902, 9.994], [7.058, 3.302, 5.939], [7.742, 8.598, 10.505], [1.84, 6.78, 10.258], [5.545, 3.432, 5.322], [0.199, 7.421, 7.836], [8.772, 1.943, 12.195], [9.998, 7.32, 20.994], [2.201, 8.746, 19.871], [4.21, 3.869, 23.221], [0.328, 3.872, 24.696], [5.873, 9.06, 20.617], [3.483, 7.351, 19.082], [5.625, 5.624, 22.738], [3.096, 5.619, 22.933], [2.77, 0.368, 24.744], [1.818, 3.705, 20.999], [6.873, 2.118, 24.322], [0.571, 5.418, 20.7], [8.347, 5.62, 22.934], [6.874, 9.118, 24.322], [6.845, 4.246, 16.989], [1.488, 4.747, 12.084], [7.095, 7.357, 20.939], [8.019, 7.368, 24.745], [5.579, 3.872, 24.693], [5.622, 2.122, 22.736], [3.25, 4.02, 19.454], [1.625, 9.117, 24.323], [6.925, 0.372, 20.821], [10.264, 5.793, 18.785], [1.624, 5.618, 24.324], [4.211, 7.37, 23.223], [0.932, 2.531, 16.406], [7.583, 5.606, 19.205], [1.624, 2.118, 24.322], [0.328, 0.372, 24.695], [4.676, 5.586, 19.034], [9.461, 3.869, 23.222], [9.46, 7.371, 23.222], [0.328, 7.374, 24.698], [0.374, 2.123, 22.738], [6.898, 3.683, 20.548], [9.648, 0.429, 21.086], [8.506, 7.423, 19.406], [6.002, 5.588, 20.603], [3.097, 9.118, 22.934], [9.711, 3.971, 21.083], [7.854, 3.564, 18.694], [8.02, 0.368, 24.744], [9.325, 2.163, 19.204], [8.311, 0.324, 19.269], [9.784, 5.45, 13.342], [2.769, 7.366, 24.746], [3.096, 2.121, 22.932], [2.508, 7.451, 17.302], [8.346, 9.12, 22.933], [3.21, 0.136, 19.358], [2.77, 3.868, 24.747], [2.218, 0.428, 17.608], [9.46, 0.37, 23.22], [4.407, 0.239, 21.082], [5.688, 2.019, 20.551], [6.78, 1.857, 18.774], [4.209, 0.37, 23.221], [5.578, 0.374, 24.694], [0.375, 5.624, 22.739], [8.346, 2.12, 22.932], [5.578, 7.372, 24.697], [0.483, 9.329, 20.649], [0.374, 9.122, 22.738], [4.578, 9.13, 18.965], [9.751, 9.194, 19.162], [6.875, 5.618, 24.323], [5.625, 9.122, 22.739], [4.517, 7.368, 21.005], [4.491, 3.94, 21.072], [8.02, 3.868, 24.746], [0.33, 2.27, 20.584], [8.608, 0.288, 17.208], [7.829, 6.183, 15.162], [1.563, 0.647, 20.386], [5.279, 3.295, 15.183], [8.787, 8.679, 11.72], [3.116, 1.573, 15.249], [9.089, 10.518, 15.617], [3.742, 6.383, 12.154], [8.394, 1.088, 14.7], [3.527, 3.719, 17.178], [2.263, 5.889, 19.758], [7.253, 9.017, 19.104], [6.764, 4.607, 15.346], [1.136, 3.496, 18.776], [8.894, 7.385, 15.726], [3.994, 2.066, 19.319], [3.098, 4.331, 14.268], [1.328, 5.257, 16.437], [1.619, 1.103, 16.153], [3.716, 5.871, 13.858], [9.352, 3.95, 17.186], [0.196, 7.388, 15.671], [8.474, 8.897, 15.023], [0.41, 10.568, 15.434], [3.694, 3.199, 15.606], [2.652, 6.904, 14.767], [0.306, 4.529, 17.665], [0.131, 5.902, 12.108]]}, "run_times": ["melt and quench of 2 cells with the learned potential PET-MAD, 64 runs (172 atoms): 2,081 to 5,936 s each on 4 vCPUs (AMD EPYC, Intel Xeon).", "r²SCAN relaxation, 128 runs (172 atoms): 104 to 733 s each on 16 vCPUs (AMD EPYC, Intel Xeon).", "HSE06 single point, 4 runs (172 atoms): 557 to 805 s each on 16 vCPUs (AMD EPYC)."]}